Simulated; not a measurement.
{"formula": "Na2DyBiS4", "space_group": "P2/m", "property": "effective masses", "method": {"name": "r²SCAN without spin–orbit coupling or phonons, as the bare bands' conductivity masses, averaged over each edge's carriers at 300 K", "program": "Our DFT code and BoltzTraP2 26.3.1", "known_error": "Without spin–orbit coupling, masses in compounds of Tl, Pb, Bi, Po or At can be far off, and in our tests on two lead chalcogenides were about four times the measured ones or more."}, "notes": ["A carrier's mass is the harmonic mean over directions.", "The distance to the next band is the least at one k-point, among the states within 0.1 eV of the edge.", "Spin–orbit coupling on its heavy atoms can change the masses markedly.", "Real 4f levels, which are left out, can lie within the gap, and then take the place of a band edge.", "Coordinates of k are in the reciprocal axes of the conventional cell.", "The remaining notes are on the crystal's structure and ground state.", "Dy is calculated as trivalent, with its 4f electrons held in the core, so their moment and levels are left out. Its PAW file is pslibrary's, regenerated with an added f projector that was set by agreement with VASP.", "Without spin–orbit coupling, the gap in r²SCAN of a compound of Pb, Bi or Po can be far wider than the real one, as it is in PbTe and Bi₂Te₃.", "With spin–orbit coupling a gap in r²SCAN is usually too narrow, so it needn't be nearer the real one than the gap without.", "The ground state's values with spin–orbit coupling are our DFT code's without it, plus the changes that VASP finds in r²SCAN, since our DFT code can't add it with our PAW files that hold 4f electrons in the core."], "caution": "The crystal's structure or ground state is in some doubt; see the notes after the results.", "values": {"electron_mass_mₑ": 0.44, "electron_masses_by_direction_mₑ": {"along b": 0.23, "at 2° from a": 0.47, "at 2° from the normal to the ab plane": 3.1}, "electron_density_of_states_mass_mₑ": 0.79, "effective_density_of_conduction_states_at_300_K_per_cm3": 1.7e+19, "conduction_bottom_at": "zone-boundary point k = (0, 0, 0.5)", "distance_to_the_next_conduction_band_eV": 0.28, "hole_mass_mₑ": 0.67, "hole_masses_by_direction_mₑ": {"at 6° from a": 0.3, "along b": 1.6, "at 6° from the normal to the ab plane": 1.7}, "hole_density_of_states_mass_mₑ": 0.95, "effective_density_of_valence_states_at_300_K_per_cm3": 2.3e+19, "valence_top_at": "zone-boundary point k = (0, 0.5, 0)", "distance_to_the_next_valence_band_eV": 0.62}, "structure": {"cell": {"a": 6.977, "b": 4.005, "c": 7.05, "beta": 109.12}, "sites": [["Na", "1a", 0, 0, 0], ["Na", "1e", 0.5, 0.5, 0], ["Dy", "1f", 0, 0.5, 0.5], ["Bi", "1g", 0.5, 0, 0.5], ["S", "2m", 0.237, 0, 0.7296], ["S", "2n", 0.2473, 0.5, 0.2647]], "relaxed_in": "r²SCAN", "starting_structure": "a calculated one from the Alexandria database"}, "ground_state": {"method": "r²SCAN", "program": "our DFT code", "energy_above_hull_meV_per_atom": 1, "magnetic_order_without_4f_moments": "none"}, "notes_on_the_results": {"notes": ["The remaining notes are on the crystal's structure and ground state.", "The ground state's band edges weren't searched for again with spin–orbit coupling, so its gap with that may be too wide."]}, "run_times": {"this_property": ["Our DFT code, r²SCAN single point with band energies, 2 runs (8 atoms, 54 k-points): 6 s (bands at 10 k-points) and 13 s (bands at 78 k-points) on 4 vCPUs (Intel Xeon).", "Our DFT code, r²SCAN single point with band energies, 4 runs (8 atoms, 54 k-points): from 6 s to 10 s (both of those: bands at 320 k-points) on 16 vCPUs (Intel Xeon), summing to 30 s.", "BoltzTraP2, band interpolation and Boltzmann transport (8 atoms, 3 bands, 585 irreducible k-points): 29 s on 4 vCPUs (AMD EPYC).", "Together these used 11 vCPU-minutes."]}}